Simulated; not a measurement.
{"formula": "LaCoSi3", "space_group": "Cmmm", "property": "electric field gradients and quadrupole couplings", "method": {"name": "r²SCAN", "program": "dft", "known_error": "In our tests on 74 crystals, none a known magnet or with a U, 83 quadrupole couplings lay typically 10% from the measured ones, but small ones can be far off, and in four salts with nearly degenerate d orbitals Fe's Mössbauer splittings were mostly 1.6 to 3 times too large."}, "notes": ["The gradients are for atoms at rest. Vzz is the tensor's principal value of largest size. A coupling is the size of eQVzz/h, for the isotope's tabulated quadrupole moment Q (Stone, IAEA, INDC(NDS)-0833, 2021). A site's number counts its element's sites in the structure's order.", "The gradients are those of the magnetic state, whose order, uneven filling of the orbitals or slight distortion can give a site a gradient or an asymmetry that the structure's symmetry forbids. Where it makes a site's atoms differ, the largest is given. An NQR line leaves out the hyperfine field of that order, which would split it.", "The remaining notes are on the crystal's structure and ground state.", "r²SCAN puts the magnetic metals Cr, Fe and Co too low in energy beside many of their compounds, so one that has been made can seem unstable, most of all where that element is among its competing phases."], "caution": "Some of these results are doubtful; see the notes after them.", "structure": {"cell": {"a": 4.057, "b": 21.3, "c": 4.145}, "sites": [["La", "4i", 0, 0.1677, 0], ["Co", "4j", 0, 0.3949, 0.5], ["Si", "4i", 0, 0.4447, 0], ["Si", "4j", 0, 0.0555, 0.5], ["Si", "4j", 0, 0.2847, 0.5]], "relaxed_in": "r²SCAN", "starting_structure": "a guess, made by putting other elements into a structure that a learned potential had relaxed, and scaling its cell"}, "values": {"sites": {"La": {"Vzz_1e21_V_per_m2": 4.13, "asymmetry": 0.78, "isotope": "139La", "quadrupole_coupling_size_MHz": 20.6, "highest_NQR_line_MHz": 4.12}, "Co": {"Vzz_1e21_V_per_m2": -4.7, "asymmetry": 0.29, "Vzz_axis": "along b (towards a neighbouring Si)", "isotope": "59Co", "quadrupole_coupling_size_MHz": 47.8, "highest_NQR_line_MHz": 10.2}, "Si1": {"Vzz_1e21_V_per_m2": 6.19, "asymmetry": 0.5}, "Si2": {"Vzz_1e21_V_per_m2": 7.12, "asymmetry": 0.27}, "Si3": {"Vzz_1e21_V_per_m2": 3.05, "asymmetry": 0.28}}}, "ground_state": {"method": "r²SCAN", "program": "dft", "energy_above_hull_meV_per_atom": 102, "magnetic_order": "antiferromagnetic", "kind_of_order_is_decided_in_this_method": false}, "notes_on_the_results": {"notes": ["By Löwdin's projections, Co's d orbitals hold 8.00 electrons, and dxy + dx²−y² − (dxz + dyz)/2 − dz² is −0.20, with z along the axis of Vzz. These counts move charge from anions to cations, so they compare only between sites with like neighbours, and to about 0.03 electron. A positive imbalance makes Vzz more positive, but uneven p orbitals, which aren't counted, often outweigh it.", "At La, Si1, Si2 and Si3, a coarser mesh of k-points may change the gradient by up to a quarter, or by 0.04 × 10²¹ V/m² where it is small.", "The remaining notes are on the crystal's structure and ground state.", "The crystal lies 102 meV per atom above another structure of this formula, one from the Materials Project in space group I4mm.", "The magnetic order is undecided, since the lowest states are too close to rank with confidence. DFT often gives a metal weak moments that the real one lacks, so this one's may not be real."]}, "run_times": {"this_property": ["r²SCAN single point with electric field gradients, 2 runs (20 atoms, spin-polarised): 43 s (252 k-points) and 1.7 min (528 k-points) on 16 vCPUs (Intel Xeon).", "r²SCAN single point (20 atoms, 240 k-points, spin-polarised): 30 s on 16 vCPUs (AMD EPYC).", "Together these used 47 vCPU-minutes."]}}